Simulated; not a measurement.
{"formula": "Sr4Au5Zn2", "space_group": "P2/m", "property": "electric field gradients and quadrupole couplings", "method": {"name": "r²SCAN", "program": "dft", "known_error": "These runs use's own PAW data, which differ from the ground state's."}, "notes": ["The gradients are for atoms at rest. Vzz is the tensor's principal value of largest size. A coupling is the size of eQVzz/h, for the isotope's tabulated quadrupole moment Q (Stone, IAEA, INDC(NDS)-0833, 2021). A site's number counts its element's sites in the structure's order.", "Spin–orbit coupling is left out, which can move the gradients at and beside Au. In our tests it moved some heavy elements' by next to nothing, and Bi's in Bi₂Se₃ by over half."], "caution": "Some of these results are doubtful; see the notes after them.", "structure": {"cell": {"a": 7.734, "b": 4.162, "c": 8.947, "beta": 93.08}, "sites": [["Sr", "2m", 0.2131, 0, 0.3523], ["Sr", "2m", 0.2706, 0, 0.8687], ["Au", "1b", 0, 0.5, 0], ["Au", "2n", 0.1126, 0.5, 0.6248], ["Au", "2n", 0.3831, 0.5, 0.1247], ["Zn", "2n", 0.4405, 0.5, 0.6243]], "relaxed_in": "r²SCAN", "starting_structure": "a calculated one from the Alexandria database"}, "values": {"sites": {"Sr1": {"Vzz_1e21_V_per_m2": 3.76, "asymmetry": 0.05, "isotope": "87Sr", "quadrupole_coupling_size_MHz": 27.7, "highest_NQR_line_MHz": 4.62}, "Sr2": {"Vzz_1e21_V_per_m2": -3.13, "asymmetry": 0.96, "isotope": "87Sr", "quadrupole_coupling_size_MHz": 23.0, "highest_NQR_line_MHz": 3.54}, "Au1": {"Vzz_1e21_V_per_m2": -24.0, "asymmetry": 0.71, "Vzz_axis": "at 23° to its shortest bond (to Au)", "isotope": "197Au", "quadrupole_coupling_size_MHz": 317, "highest_NQR_line_MHz": 171}, "Au2": {"Vzz_1e21_V_per_m2": -24.1, "asymmetry": 0.7, "Vzz_axis": "at 32° to its shortest bond (to Zn)", "isotope": "197Au", "quadrupole_coupling_size_MHz": 319, "highest_NQR_line_MHz": 172}, "Au3": {"Vzz_1e21_V_per_m2": 23.7, "asymmetry": 0.43, "Vzz_axis": "along b", "isotope": "197Au", "quadrupole_coupling_size_MHz": 313, "highest_NQR_line_MHz": 161}, "Zn": {"Vzz_1e21_V_per_m2": 6.27, "asymmetry": 0.21, "isotope": "67Zn", "quadrupole_coupling_size_MHz": 18.5, "highest_NQR_line_MHz": 5.5}}}, "ground_state": {"method": "r²SCAN", "program": "dft", "energy_above_hull_meV_per_atom": 58, "magnetic_order": "none"}, "notes_on_the_results": {"notes": ["By Löwdin's projections in the DFT code, Au1's d orbitals hold 9.75 electrons, and dxy + dx²−y² − (dxz + dyz)/2 − dz² is 0.00, with z along the axis of Vzz; Au2's d orbitals hold 9.73 electrons, and dxy + dx²−y² − (dxz + dyz)/2 − dz² is +0.02, with z along the axis of Vzz; Au3's d orbitals hold 9.73 electrons, and dxy + dx²−y² − (dxz + dyz)/2 − dz² is 0.00, with z along the axis of Vzz. These counts move charge from anions to cations, so they compare only between sites with like neighbours, and to about 0.03 electron. A positive imbalance makes Vzz more positive, but uneven p orbitals, which aren't counted, often outweigh it.", "The gradient at Au1, Au2 and Au3 is less sure than the known error says. Those of linear gold(I) were 11 to 38% too small, and those of square-planar gold(III) up to 1.9 mm/s off, most of all where the measured one is near zero.", "At Sr1, Sr2 and Zn, a coarser mesh of k-points may change the gradient by up to a quarter, or by 0.04 × 10²¹ V/m² where it is small.", "Where the asymmetry is near 1, Vzz's sign and axis say little."]}, "run_times": {"this_property": ["r²SCAN single point with electric field gradients (11 atoms, 616 k-points): 1.7 min on 4 vCPUs (Intel Xeon).", "r²SCAN single point with electric field gradients on a coarser k-mesh as a check (11 atoms, 320 k-points): 33 s on 4 vCPUs (Intel Xeon).", "r²SCAN single point (11 atoms, 320 k-points): 44 s on 16 vCPUs (Intel Xeon).", "Together these used 21 vCPU-minutes."]}}